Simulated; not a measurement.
{"formula": "LaAuSn", "space_group": "P6_3mc", "property": "surface energy and work function", "of": {"face": "(1 0 -1 2)", "terminations": ["half a plane of Au, with Sn at 0.41 Å and 2 La at 0.75 Å beneath it as cut", "half a plane of Au, with Sn at 1.51 Å beneath it as cut"]}, "method": {"name": "r²SCAN on a slab", "program": "dft", "known_error": "In our r²SCAN tests, work functions were 0.2 eV too low on average and up to 0.7 (37 faces of 16 crystals), and five elements' mean surface energies within 21% of measurement; compounds' are untested."}, "notes": ["The surface stress is rough: in our test on one face of a metal, it went from 0.8 to 1.9 N/m with the mesh and the thickness.", "The cut leaves half of one plane on each side, and a face that ends in a whole plane can have very different values.", "The cut breaks 12.7 La–Au (3.20 to 3.64 Å), 10.9 La–Sn (3.29 to 3.53 Å), 7.3 Au–Sn (2.81 to 3.46 Å) and 3.6 La–La (4.04 Å) bonds per nm², for the two new faces together.", "The slab's two sides differ, so its energy and stress are their means, and any pair of numbers is in the order of the terminations.", "The slab is bare and stoichiometric. A learned potential (PET-OMat) chose its cut and starting positions, from which r²SCAN relaxed it, with its middle held. A reconstruction may have been missed, and no other thickness was tried.", "The values leave out spin–orbit coupling."], "caution": "The crystal's structure or ground state is in some doubt; see the notes after the results.", "values": {"mean_surface_energy_J_per_m2": 0.94, "work_function_eV": [3.22, 3.91], "mean_tensile_surface_stress_averaged_over_directions_N_per_m": 0.6, "outer_atoms_move_out_from_slab_middle_A": [{"Au": -0.64}, {"Au": -0.9}]}, "structure": {"cell": {"a": 4.759, "c": 8.074}, "sites": [["La", "2a", 0, 0, 0], ["Au", "2b", "1/3", "2/3", 0.2037], ["Sn", "2b", "1/3", "2/3", 0.7754]], "relaxed_in": "r²SCAN", "starting_structure": "a calculated one from the Materials Project", "slab": {"atoms": 60, "thickness_A": 14.4, "surface_cell": {"a": 9.52, "b": 11.54, "gamma": 90.0}}}, "ground_state": {"method": "r²SCAN", "program": "dft", "energy_above_hull_meV_per_atom": 0, "magnetic_order": "none"}, "notes_on_the_results": {"notes": ["Another cut of this face gives 0.89 J/m², as the mean of its two sides.", "The remaining notes are on the crystal's structure and ground state.", "The ground state's bands, in r²SCAN, touch or overlap only slightly, and that functional can close a real gap.", "Spin–orbit coupling takes the ground state's density of states at the Fermi level from 0.11 to 0.08 per eV per atom."]}, "run_times": {"this_property": ["The learned potential PET-OMat, first guess at the structure, which DFT may not use (6 atoms): 8 s on 4 vCPUs (AMD EPYC).", "The learned potential PET-OMat, screening and relaxations of candidate slabs, 3 runs (at most 112 atoms): from 26 s (1 face) to 3.2 min (12 faces) on 16 vCPUs (AMD EPYC), summing to 4.4 min.", "r²SCAN relaxation in a fixed cell, 6 runs (cell with vacuum): from 41 s (12 atoms, 64 k-points, 6 steps) to 15 min (60 atoms, 16 k-points, 6 steps) on 16 vCPUs (Intel Xeon), summing to 29 min.", "r²SCAN single point, 7 runs: from 33 s (12 atoms, 756 k-points) to 10 min (60 atoms, 30 k-points, cell with vacuum) on 16 vCPUs, summing to 17 min.", "r²SCAN single point, 4 runs: from 33 s (6 atoms, 1,296 k-points) to 4.3 min (6 atoms, 1,380 k-points) on 4 vCPUs (Intel Xeon), summing to 8.2 min.", "Together these used 14 vCPU-hours.", "These runs were for 6 cuts of its faces together."]}}